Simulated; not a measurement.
{"formula": "Sc4Te5S", "space_group": "C2/m", "property": "optical response and colour of a metal", "method": {"name": "r²SCAN+rVV10", "program": "dft", "known_error": "In our tests on 21 metals, its reflectance near 633 nm missed the measured one by 4 percentage points in the median, but by 19 to 28 in copper, TiN and AuAl₂, and in an earlier test by 38 in VN."}, "notes": ["The spectrum is that of independent particles, without local fields or spin–orbit coupling. The free electrons' damping isn't calculated, but taken as 0.1 eV. The transitions between bands are smeared by 0.1 eV, and their lifetimes, which would smooth peaks and dips, are left out.", "A reflectance is a flat surface's at normal incidence, and the colour is that of its mirror reflection in daylight. They and ε are means over polarisations. The film is free-standing and has that mean ε, and the sunlight is AM1.5G. The sphere is far smaller than the wavelength, and a value for a range is a mean over photon energy. The dip is the lowest clear local minimum from 390 to 750 nm, and its place is only rough."], "caution": "Some of these results are doubtful; see the notes after them.", "structure": {"cell": {"a": 17.528, "b": 3.977, "c": 8.124, "beta": 102.8}, "sites": [["Sc", "4i", 0.1618, 0, 0.5834], ["Sc", "4i", 0.4986, 0, 0.2582], ["Te", "2a", 0, 0, 0], ["Te", "4i", 0.3338, 0, 0.6741], ["Te", "4i", 0.3352, 0, 0.1658], ["S", "2c", 0, 0, 0.5]], "relaxed_in": "r²SCAN+rVV10", "starting_structure": "a calculated one from the Alexandria database"}, "values": {"unscreened_plasma_energy_of_free_electrons_eV": null, "polarisation_of_plasmon_and_onset": "none, as they are those of the mean ε", "lowest_plasmon_eV": null, "interband_onset_eV": null, "reflectance_percent": {"450 nm": 30, "550 nm": 41, "633 nm": 42, "650 nm": 42}, "permittivity_at_633_nm": {"ε1": 8.8, "ε2": 14}, "dip_in_reflectance": {"wavelength_nm": 440, "reflectance_percent": 30}, "interband_ε2": {"0.5 eV": 1.8, "0.75 eV": 0.71, "1 eV": 0.8, "1.25 eV": 6.2, "1.5 eV": 11, "2 eV": 14, "3 eV": 7.7, "5 eV": 6.5}, "colour_CIELAB": {"L*": 69, "a*": -2, "b*": 12, "C*": 12}, "sunlight_absorbed_by_an_opaque_piece_percent": 63, "daylight_through_a_10_nm_film_percent": 36, "width_of_hyperbolic_range_eV": 0.13, "absorption_of_a_small_sphere_in_water_um2_per_um3": {"400 to 700 nm": 15, "700 to 1350 nm": 2.7}, "mean_interband_ε2_from_800_to_2500_nm": 3.8}, "ground_state": {"method": "r²SCAN+rVV10", "program": "dft", "energy_above_hull_meV_per_atom": 108, "magnetic_order": "none"}, "notes_on_the_results": {"notes": ["In this method it is a semimetal, whose few free carriers depend on how the Fermi level is smeared. Their plasma energy comes out about 1.5 eV (1.8 along b, 1.4 at 3° from c and 1.2 nearly perpendicular to the bc plane), which is too rough to count as a value, and the plasmon gets none either.", "Up to 8 eV, the mean ε₂ of the transitions between bands has local peaks of 14 at 2.0 eV, 8.9 at 3.9 eV and 6.1 at 7.4 eV. It is already over 1 at 0.3 eV, the lowest energy that is looked at, so no onset is given. But it falls under 1 higher up. Counting only energies below 5 eV, it stays there longest from 0.62 eV, and that stretch ends at 1.02 eV.", "At 633 nm, by axis, ε is 6.9 + 14i at 19° from a, 9.1 + 10i at 31° from c and 10 + 17i along b. Depending on the polarisation, the reflectance runs from 36 to 46%, a contrast of 10 points.", "Between 0.5 and 5 eV, a small sphere of it in water absorbs with its most prominent peak at 2.56 eV, where its cross-section for each volume is 20 μm² per μm³ and ε is 0.85 + 7.8i for the polarisation that absorbs most. By 5 eV that cross-section has risen further, to 54. The sphere's plasmon needs ε₁ near −3.5 and a small ε₂.", "From 0.38 eV to 0.51 eV the crystal is hyperbolic: ε₁ is negative for one polarisation and positive for another, and in both larger in size than ε₂. The loss matters least at 0.40 eV, where ε is −16 + 12i along b and 4.2 + 2.7i nearly perpendicular to the bc plane. Its lower end is set by the positive ε₁, and just beyond it ε is 2.6 + 3.3i nearly perpendicular to the bc plane. Its upper end is set by the negative ε₁, and just beyond it ε is −5.1 + 5.3i along b."]}, "run_times": {"this_property": ["r²SCAN+rVV10 single point with independent-particle optics (10 atoms, 240 k-points, 96 empty bands): 25 min on 16 vCPUs (AMD EPYC)."]}}